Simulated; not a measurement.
{"formula": "Ba2NiRhO6", "space_group": "Fm-3m", "property": "Bader charges", "method": {"name": "r²SCAN+U (U = 2.4 eV on Ni), with Bader's analysis of the density", "program": "our DFT code", "known_error": "In our tests on over 100 crystals, our DFT code's and VASP's mean charges of an element differed by 0.01 e in the median, and by about 0.3 e at most, in perchlorates, where our DFT code's match a calculation with all the electrons."}, "notes": ["A Bader charge is not an oxidation state: in a salt it's usually smaller, and in an alloy it also counts how the atoms share the space.", "Our own script averages the atoms' charges, and gives any maximum of the density on a bond between two like atoms of a non-metal or metalloid to those atoms.", "The remaining notes are on the crystal's structure and ground state.", "r²SCAN+U can choose the wrong magnetic order, or give one to a crystal that really has none."], "caution": "The crystal's structure or ground state is in some doubt; see the notes after the results.", "values": {"mean_charges_e": {"Ba": 1.6, "Ni": 1.41, "Rh": 1.93, "O": -1.09}, "mean_basin_volumes_Å3": {"Ba": 20.6, "Ni": 8.5, "Rh": 9.5, "O": 11.7}}, "structure": {"cell": {"a": 8.026}, "sites": [["Ba", "8c", 0.25, 0.25, 0.25], ["Ni", "4a", 0, 0, 0], ["Rh", "4b", 0.5, 0.5, 0.5], ["O", "24e", 0.2581, 0, 0]], "relaxed_in": "r²SCAN+U (U = 2.4 eV on Ni)", "starting_structure": "a calculated one from the Alexandria database"}, "ground_state": {"method": "r²SCAN+U", "program": "our DFT code", "energy_above_hull_meV_per_atom": 19, "magnetic_order": "antiferromagnetic"}, "notes_on_the_results": {"notes": ["The remaining notes are on the crystal's structure and ground state.", "In its magnetic order, a distortion shifts atoms by up to 0.01 Å, which is averaged out in the structure that is given.", "The crystal has moments on Rh, which has no U, and in our tests on such compounds the gap in r²SCAN+U was typically a third of HSE06's.", "The ground state leaves out spin–orbit coupling, which is strong on Rh, and can change or remove the moments, and with them the order and any gap."]}, "run_times": {"this_property": ["Our DFT code, r²SCAN+U single point with Bader charges (40 atoms, 128 k-points, spin-polarised): 77 s on 16 vCPUs (AMD EPYC)."]}}